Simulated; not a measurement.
{"formula": "Cu3Ge", "space_group": "Pmmn", "property": "dilute substitutional solute", "of": {"solute": "Ga"}, "method": {"name": "r²SCAN supercell, relaxed in a fixed cell and corrected for its strain", "program": "dft", "known_error": "In pure non-magnetic metals, plain r²SCAN missed 22 measured heats of solution by 0.13 eV on average and up to 0.5, 32 changes of volume by 0.6 Å³ and up to 3.8, with transition metals' the worst, and 18 bindings with a vacancy by 0.07 eV and up to 0.2, and all three heats at saturation were 0.3 to 0.7 eV too high; no compound was checked."}, "notes": ["One atom of Ga took the place of one of Ge or Cu in a supercell of 64 atoms that repeats every 9.9 Å, and the atoms were relaxed in the fixed cell. Each of three unlike sites was calculated.", "No site between the atoms was calculated. Each relaxation kept its starting symmetry, so a lower form with less would have been missed. Zero-point motion and the entropy of vibrations are left out.", "An element's sites are numbered in the order in which the structure lists them."], "structure": {"origin_choice": 2, "cell": {"a": 4.173, "b": 5.237, "c": 4.527}, "sites": [["Cu", "2a", 0.25, 0.25, 0.1648], ["Cu", "4e", 0.25, 0.0014, 0.6638], ["Ge", "2b", 0.25, 0.75, 0.1755]], "relaxed_in": "r²SCAN", "starting_structure": "a calculated one from the Materials Project"}, "values": {"replaces": "Ge", "heat_of_solution_from_its_element_eV": -0.49, "chemical_potential_of_the_replaced_atom_for_that_heat_from_its_element_eV": 0.0, "heat_of_solution_at_saturation_eV": -0.05, "change_of_volume_Å3_per_solute_atom": -1.0}, "ground_state": {"method": "r²SCAN", "program": "dft", "energy_above_hull_meV_per_atom": 15, "magnetic_order": "none"}, "notes_on_the_results": {"notes": ["Its heat of solution on Ge is −0.49 eV, counted from α-Ga (space group Cmce), so dissolving it gives off heat. That is for the growth of the host that favours the solute most, with a chemical potential, counted from the element at 0 K, of 0.00 eV for Ge, in equilibrium with elemental Cu. It would be 0.44 eV on Cu2 and 0.47 eV on Cu1, in the growth that favours each. At saturation the heat on Ge is −0.05 eV, with chemical potentials, counted from the elements at 0 K, of −0.45 eV for Ga and 0.00 eV for Ge, in equilibrium with elemental Ge and solid Cu₅Ga (structure by analogy). With little or no cost even then, it may dissolve far beyond the dilute limit, or form a compound that isn't listed.", "Relaxing moves the nearest atoms: 12 Cu by 0.01 Å inwards on average. By the cell's stress and the host's bulk modulus, each atom of Ga would shrink the crystal by 1.0 Å³, or 8% of a mean atom's volume. No moment was put on the solute."]}, "run_times": {"this_property": ["Choice of a supercell: 2 s on 16 vCPUs (Intel Xeon).", "r²SCAN single point, 9 runs: from 9 s (8 atoms, 1,728 k-points) to 5.4 min (64 atoms, 6×6×6 k-mesh) on 16 vCPUs (AMD EPYC), summing to 21 min.", "r²SCAN relaxation in a fixed cell, 6 runs (64 atoms, 3×3×3 k-mesh, 4 steps): 61 to 86 s each on 16 vCPUs (AMD EPYC), summing to 7.1 min.", "Together these used 7.6 vCPU-hours.", "Its runs, timed or not, include those on the perfect crystal, but not any shared ones behind its elements' energies and its competing phases."]}}